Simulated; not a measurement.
{"formula": "Ag2MnP2S6", "space_group": "C2/c", "property": "dielectric response", "method": {"name": "r²SCAN+rVV10 finite displacements for the vibrations and the Born charges, by forces and Berry phases, and HSE06 perturbation theory for the electronic permittivity, at 0 K, in its magnetic order", "program": "dft", "known_error": "In our tests of this method on magnetic insulators in which HSE06 gave a value, most of them with a U, the electronic permittivity was typically 5% from the measured one (12 crystals, whose mean errors reached 10%), and the static one typically 7% (15, many measured at room temperature, whose mean errors reached 21%), but no tested crystal was made of layers or chains."}, "notes": ["The indices and the reflectance, at normal incidence, hold well below the gap and above the vibrations, and the polarisability is by Clausius and Mossotti's relation. A single permittivity is a mean over directions, and the single index and the reflectance follow from the mean electronic permittivity. The principal indices are listed lowest first, and the birefringence is their spread.", "Tensors have x along a and y in the plane of a and b, and a Born tensor is that of the atom at its site's listed position, with a row for each direction of the field. An element's sites are numbered in the structure's order.", "The listed frequencies are harmonic, at Γ and transverse, with each degenerate set given once. Stability away from Γ wasn't calculated.", "The remaining notes are on the crystal's structure and ground state.", "Without a U, the gap in r²SCAN+rVV10 of a compound with moments on an open d shell can be several times too narrow.", "r²SCAN+rVV10 can choose the wrong magnetic order, or give one to a crystal that really has none."], "caution": "Some of these results are doubtful; see the notes after them.", "structure": {"cell": {"a": 6.319, "b": 10.925, "c": 13.271, "beta": 98.62}, "sites": [["Ag", "8f", 0.0413, 0.082, 0.3657], ["Mn", "4e", 0, 0.4176, 0.25], ["P", "8f", 0.0301, 0.2507, 0.8355], ["S", "8f", 0.064, 0.4179, 0.62], ["S", "8f", 0.1505, 0.1127, 0.6179], ["S", "8f", 0.1506, 0.2777, 0.1231]], "relaxed_in": "r²SCAN+rVV10", "starting_structure": "a guess, made by putting other elements into another crystal's structure, and relaxing or resizing it with learned potentials"}, "values": {"static_permittivity": null, "electronic_permittivity": 5.86, "ionic_permittivity": null, "refractive_index": 2.42, "principal_refractive_indices": [2.136, 2.55, 2.555], "birefringence": 0.419, "reflectance_below_the_gap": 0.173, "electronic_polarisability_Å3_per_formula_unit": 33.4, "static_permittivity_tensor": null, "electronic_permittivity_tensor": [[6.5, 0, 0], [0, 6.53, 0], [0, 0, 4.56]], "born_charges_e": [{"site": "Ag", "mean": 0.93, "tensor": [[0.98, -0.07, -0.03], [0.07, 0.97, 0.03], [-0.01, 0.03, 0.85]]}, {"site": "Mn", "mean": 2.31, "tensor": [[2.63, 0, 0.02], [0, 2.7, 0], [0.04, 0, 1.59]]}, {"site": "P", "mean": 2.3, "tensor": [[2.97, -0.25, 0.02], [0.22, 2.93, -0.04], [-0.08, -0.1, 0.99]]}, {"site": "S1", "mean": -1.44, "tensor": [[-1.18, -0.42, 0.29], [-0.26, -2.32, 0.06], [0.17, 0.15, -0.81]]}, {"site": "S2", "mean": -1.51, "tensor": [[-1.74, 0.59, -0.07], [0.71, -1.77, -0.37], [0.09, -0.31, -1.02]]}, {"site": "S3", "mean": -1.44, "tensor": [[-2.34, 0.39, -0.22], [0.26, -1.16, -0.24], [-0.2, -0.09, -0.81]]}], "infrared_active_frequencies_cm-1": [21, 50, 51, 59, 96, 98, 134, 138, 141, 156, 160, 181, 189, 196, 206, 213, 229, 237, 287, 293, 294, 303, 305, 363, 438, 543, 545, 549, 552, 553], "permittivity_that_each_adds": null, "other_optical_frequencies_cm-1": [21, 24, 25, 52, 54, 57, 78, 96, 100, 137, 139, 141, 158, 165, 182, 191, 207, 209, 212, 229, 242, 291, 291, 299, 305, 308, 364, 444, 543, 545, 548, 553, 554], "highest_polar_longitudinal_frequency_cm-1": 584}, "ground_state": {"method": "r²SCAN+rVV10", "program": "dft", "energy_above_hull_meV_per_atom": 0, "magnetic_order": "antiferromagnetic"}, "notes_on_the_results": {"notes": ["Those differ slightly, which adds to the error of any difference between the runs, and can by itself fail a check.", "Perturbation theory here doesn't take r²SCAN with spin, so the electronic permittivity is HSE06's, on the same structure. The field's k-mesh was a little too coarse. So HSE06's response is corrected by half of the change that PBEsol+U shows from that mesh to a converged one, since HSE06's electronic permittivity changed by about that share in our tests. Uncorrected, the mean electronic permittivity is 5.74.", "Light that passes straight through the layers has indices of 2.550 and 2.555, which differ by 0.005.", "The static permittivity is too unsure to count as a result. It rests on a polar vibration so soft, at 21 cm⁻¹, that a small error in the forces would change it by more than a fifth. As calculated, the static permittivity would be 9.36 along b, and from 9.68 to 16.3 in the plane of a and c, with a mean of 11.8. The polar vibrations' mean frequency, weighted by what each adds and taken over inverse squares, is only roughly 26 cm⁻¹.", "The lowest optical vibration's kinetic energy is 58% Ag and 25% S, and the highest one's 65% P and 35% S.", "The structure's symmetry forbids piezoelectricity.", "For comparison, the crystal was relaxed again and calculated wholly in PBEsol, with a U of 3.9 eV on Mn, without dispersion forces. Its volume there is 1.0% larger. Its gap on the k-mesh is then 2.18 eV. That gives a mean electronic permittivity of 6.91 and a static one of 9.88, with the lowest vibration at 19 cm⁻¹. That relaxation, and any run in PBEsol with phonons or Berry phases, count in this record's times, but not in its values."]}, "run_times": {"this_property": ["r²SCAN+rVV10 finite-difference Γ-point phonons with their ground state (44 atoms, 20 k-points, spin-polarised): 37 min on 16 vCPUs (Intel Xeon).", "r²SCAN+rVV10 single point with Berry-phase polarisation, 34 runs (44 atoms, 45 k-points, spin-polarised): 20 s to 5.0 min each on 16 vCPUs, summing to 90 min.", "HSE06 single point (44 atoms, 6 k-points, spin-polarised): 79 s on 16 vCPUs (AMD EPYC).", "HSE06 DFPT permittivity and Born charges with their ground state (44 atoms, 6 k-points, spin-polarised): 1.9 h on 32 vCPUs (Intel Xeon).", "PBEsol+U single point, 2 runs (44 atoms, spin-polarised): 13 s (16 k-points) and 22 s (54 k-points) on 16 vCPUs (AMD EPYC).", "PBEsol+U single point with band energies, 5 runs (44 atoms, 54 k-points, spin-polarised): from 37 s (bands at 10 k-points) to 1.8 min (bands at 62 k-points) on 16 vCPUs, summing to 4.9 min.", "PBEsol+U DFPT permittivity and Born charges with their ground state (44 atoms, 6 k-points, spin-polarised): 11 min on 16 vCPUs (Intel Xeon).", "PBEsol+U DFPT permittivity and Born charges with their ground state (44 atoms, 20 k-points, further k-points of its own for the field's response, spin-polarised): 3.6 min on 16 vCPUs (AMD EPYC).", "PBEsol+U relaxation, 2 runs (44 atoms, spin-polarised): 40 s (54 k-points, 2 steps) and 70 s (16 k-points, 9 steps) on 16 vCPUs (AMD EPYC).", "PBEsol+U DFPT Γ-point phonons, permittivity and Born charges with their ground state (44 atoms, 20 k-points, further k-points of its own for the field's response, spin-polarised): 35 min on 16 vCPUs (Intel Xeon).", "Together these used 111 vCPU-hours."]}}